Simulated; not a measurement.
{"formula": "LiLaMg11", "space_group": "C2/m", "property": "orbital make-up of the electronic states", "method": {"name": "r²SCAN, with Löwdin's projections of the states", "program": "our DFT code", "known_error": "In our tests on 61 crystals, our DFT code and VASP agreed within 0.05 eV on a centre and 1 point on a share nine times in ten, but another choice of orbitals often changes a share by 10 to 60% of itself, and typically moves a centre by 0.1 eV, or by 0.3 for an early metal's d and 0.7 for a metal's p."}, "notes": ["Our DFT code projects the states on free atoms' orbitals, made orthogonal by Löwdin's method, and our own script averages over energy, so counts and shares are approximate.", "A shell's centre is the mean energy of the middle 80% of its filled states, over all its element's atoms, and its marks are the means around their 10% and 90% points. Its count includes its share of the bonds, so a formally empty shell has one too.", "Energies are from the Fermi level, and states are counted down to −12 eV, or −17 for La 5d. A shell may have gaps between its marks, so its centre is a mean and needn't be a level. Weight in a distant band can pull a mark far out, and the centre too.", "Densities of states are of both spins, and are converged to about 5%, except beside narrow peaks and in dips. Those at the Fermi level are averaged over about 0.1 eV, so beside a steep edge they take in its tail.", "The d shell of La is wide enough to take in part of the neighbours' states, so its weight in the filled states and at the Fermi level can be too high.", "The f shell of La is empty in the free atom, so its count is mixed in from other states, and its weight in the filled states and at the Fermi level depends much on the projection."], "caution": "Some of these results are doubtful; see the notes after them.", "values": {"filled_shells": {"La 5d": {"electrons_per_atom": 3.1, "centre_eV": -1.14, "lower_mark_eV": -3.2, "upper_mark_eV": -0.2}, "La 4f": {"electrons_per_atom": 0.1, "centre_eV": -0.84, "lower_mark_eV": -2.4, "upper_mark_eV": -0.1}}, "states_at_the_fermi_level_per_eV_per_atom": 0.38, "mean_states_per_eV_per_atom_in_ranges_from_the_fermi_level": {"−1.5 to 0 eV": 0.49, "−0.3 to 0 eV": 0.46, "0 to 0.3 eV": 0.39, "0 to 1.5 eV": 0.48}, "shares_at_the_fermi_level_percent": {"La 5d": 27, "La 4f": 2, "the rest": 71}, "states_at_the_fermi_level_per_eV_per_atom_of_its_element": {"La 5d": 1.35, "La 4f": 0.08}}, "structure": {"cell": {"a": 5.787, "b": 14.614, "c": 7.838, "beta": 110.96}, "sites": [["Li", "2a", 0, 0, 0], ["La", "2d", 0, 0.5, 0.5], ["Mg", "2b", 0, 0.5, 0], ["Mg", "4f", 0.25, 0.25, 0.5], ["Mg", "8j", 0.1026, 0.1062, 0.7181], ["Mg", "8j", 0.1765, 0.3244, 0.8544]], "relaxed_in": "r²SCAN", "starting_structure": "a calculated one from the Alexandria database"}, "ground_state": {"method": "r²SCAN", "program": "our DFT code", "energy_above_hull_meV_per_atom": 9, "magnetic_order": "none"}, "notes_on_the_results": {"notes": ["Within 1.5 eV of the Fermi level the density of states, per eV and atom and averaged over about 0.1 eV, is highest (1.10) at the upper end of that range. Within 1.5 eV of the Fermi level it is lowest (0.34) at +0.60 eV.", "The rest of the states lies in shells that aren't named, such as most elements' outer s, or in no orbital, as between the atoms. At the Fermi level it is so large that the named shells are a poor description. Most metals' empty p shells aren't projected on, so their neighbours' counts and shares take in part of that weight."]}, "run_times": {"this_property": ["Our DFT code, r²SCAN single point with density of states (13 atoms, 245 k-points, 1,521-point k-mesh for the density of states): 68 s on 16 vCPUs (Intel Xeon)."]}}